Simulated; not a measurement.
{"what": "The passage of one Ar atom from the gas through monolayer 1H-MoS₂ with a hole of one ring (three Mo and three S columns).", "series": ["Gases through monolayer 1H-MoS₂ with a hole of one ring (three Mo and three S columns) (the gas changes)", "Ar through openings in monolayer 1H-MoS₂ (the opening changes)", "Ar through sheets with a hole of one ring (three metal and three chalcogen columns) (the sheet changes)"], "method": "Plane-wave PAW DFT in VASP 6.6.1, with Gaussian smearing of 0.01 eV, and a correction of the energy for the cell's dipole. Structures, and every value that names no other method, are from r²SCAN+rVV10 on Γ alone, at its own lattice constant. Structures, paths and vibrations are on quicker settings (450 eV, coarser grids and softer datasets), and the values under energies are single points at 500 eV. At each minimum and top the next lower total moment was tried too. So was the next higher, if the free guest and the empty sheet have that much, if moments were opposed, or if the gap for turning a spin was under 1.2 eV. Where a low-lying state had two or more unpaired electrons on separate atoms, one start with those opposed was tried as well. The values of HSE06+D3(BJ), rev-vdW-DF2, RPBE+D3(0) are single points at those structures, from r²SCAN+rVV10's lowest spin state and any of another total within 0.4 eV, and not their own minima or saddles. D3 is added by the library dftd3, with no three-body term. Each value under energies includes the change that r²SCAN+rVV10 gave on a shifted 2×2 k-mesh. The periodic cell is neutral, with one guest, and the sheet free-standing, with no substrate or field. Spin is collinear, with no spin–orbit coupling. Energies are static, with no zero-point or thermal terms, except where they say so.", "search": "The learned potential PET-MAD-S 1.6 proposed the structures. It relaxed the gas from 36 random places and turns within the sheet, each at a fixed height and within 3.9 Å of the defect's middle, and from ten above it. From 6 of the lowest of those in which the gas and the sheet stayed whole, it pulled the gas out to both sides, which gave 6 whole ways through. r²SCAN+rVV10 followed the lowest from end to end, by our own optimiser: each image was relaxed across the path, with a spring to its proposed place, and the saddles of any highest humps were then converged with no spring. A saddle's order was tested only in the gas's own vibrations. Minima were relaxed in r²SCAN+rVV10 with every atom free and the cell fixed. No way was tried on which the gas comes out in pieces or changes atoms with the sheet, and reactions weren't searched for, so a lower route or minimum may exist.", "lab_check": "This kind missed four of its five marks against measurements, in r²SCAN+rVV10, one of them only for want of two rates. The barriers out of bilayer silica's cage for Ar, Kr and Xe are 1% under, 11% over and 22% over those that we infer from release temperatures on Ru (Zhong et al., Adv. Funct. Mater. 29, 1806583), so their rise from Ar to Xe is 57% too steep. Ten wells on graphene are 19% deeper in all than values scaled from graphite's, and neon's twice as deep. Three wells' heights are within 4%. Of twelve measured limits on rates through perfect sheets, ten are met, and for two we have no rate. We found no measured barrier for a known vacancy, boundary or hole, so those are unchecked.", "known_errors": "The search can miss a lower path or minimum. Eight random cases were searched again, harder and from another seed: seven gave the same within 2 meV, and one a top 16% higher. In cells 1.8 times as large, three cases on graphene and h-BN had tops and wells within 7%. The other functionals are at the main one's lattice constant, so part of their spread is strain. In graphene and h-BN, RPBE gains about 0.8 eV for each Å by which the sheet's bonds lengthen in all, which can be most of a low barrier, and rev-vdW-DF2 a third of that. On the chalcogenides that turns the relaxations' noise into up to 0.01 eV, or all of helium's well. ", "definitions": "Energies count from the free, relaxed gas and the empty sheet, unless they say otherwise. The path runs from above the sheet to below it. A height is that of the gas's centre of mass over the sheet's middle plane, as that lies about the opening. A well is a minimum in which the gas is whole, and none of its atoms lies within 1.2 times their covalent radii's sum of one of the sheet's. A minimum that fails that test counts as bonded, but for a noble gas's. The energy that is simply called the well's is that of the lowest before the path's first hump, or where the faces are alike, of any deeper one after its last, whose mirror image would come first. One within the opening is any between the first and last humps, and can lie outside the sheet. The contacts are the shortest, and the tightest for the atoms' covalent radii, and needn't be whole shells. An element's widening is the mean move, away from the gas and within the sheet's plane, of its atom that is nearest to the gas and any up to 0.3 Å further.", "empty_sheet": {"cell": "Mo24S48", "lattice_constant_A": 3.176, "faces_are_alike": true, "widest_straight_channel_radius_to_the_nuclei_A": 3.45, "cell_moment_muB": 0, "largest_opposed_moments_in_the_atoms'_spheres_muB": {"HSE06+D3(BJ)": [0.58, -0.56]}, "gap_between_the_cells_levels_at_Γ_eV": {"HSE06+D3(BJ)": 0.88}, "about": "This is the lowest form that was found from starts near the plain cut. One whose atoms have hopped to other sites could be lower.", "largest_move_as_the_opening_relaxed_A": 0.22}, "free_gas": {"moment_muB": 0}, "outcome": "In r²SCAN+rVV10 the path's images show no hump of over 0.02 eV, so no saddle was climbed.", "energies": {"well_over_the_free_gas_eV": {"r²SCAN+rVV10": -0.287, "HSE06+D3(BJ)": -0.33, "rev-vdW-DF2": -0.212, "RPBE+D3(0)": -0.206}}, "agreement": {"well_over_the_free_gas": "The 4 functionals span 0.12 eV (43% of r²SCAN+rVV10's value), and agree on the sign."}, "well": {"height_A": 0.01, "from_the_axis_A": 0.05, "closest_contacts_A": ["Ar to Mo 3.61", "Ar to Mo 3.68", "Ar to Mo 3.69"], "bader_charge_e": -0.05, "largest_move_of_a_sheet_atom_A": 0.02, "cell_moment_muB": 0, "largest_opposed_moments_in_the_atoms'_spheres_muB": {"r²SCAN+rVV10": [0.37, -0.38], "HSE06+D3(BJ)": [0.58, -0.58]}, "gap_between_the_cells_levels_at_Γ_eV": {"r²SCAN+rVV10": 0.48, "HSE06+D3(BJ)": 0.89}}, "path": {"about": "In r²SCAN+rVV10 on the quicker settings and the coarser mesh, with the smearing's entropy. Here energies count from the first image, in which the gas is already near the sheet, at about -0.06 eV from the free gas. The images include the saddles that were climbed. The others are only roughly relaxed, on springs, and can lie a few per cent over those. Of two humps that mirror each other only one was climbed. ", "images_height_A": [4.56, 4.04, 3.51, 2.99, 2.47, 1.95, 1.42, 0.91, 0.65, 0.21, -0.23, -0.45, -0.95, -1.45, -1.96, -2.48, -3.0, -3.52, -4.04, -4.56], "images_eV": [0.0, -0.03, -0.05, -0.06, -0.07, -0.07, -0.1, -0.14, -0.17, -0.2, -0.2, -0.19, -0.15, -0.1, -0.06, -0.07, -0.06, -0.05, -0.02, 0.0]}, "structures": {"about": "Cartesian positions in Å, from r²SCAN+rVV10, of the guest and then of 24 of the sheet's atoms about its way.", "cell": [[14.29, 8.25, 0.0], [-14.29, 8.25, 0.0], [0.0, 0.0, 17.0]], "empty": ["Mo 4.66 -0.90 0.00", "Mo 3.16 1.83 0.00", "S -3.15 3.60 1.56", "S -3.15 3.60 -1.55", "Mo -1.55 4.48 0.00", "S 0.00 3.46 1.52", "S 0.00 3.45 -1.51", "Mo 1.55 4.48 0.00", "S 3.15 3.60 1.56", "S 3.15 3.61 -1.56", "Mo -3.10 -3.59 0.00", "S -1.55 -4.53 1.56", "S -1.55 -4.53 -1.56", "Mo 0.00 -3.66 0.00", "S 1.55 -4.53 1.55", "Mo 3.10 -3.58 0.00", "S 2.99 -1.72 1.51", "S 3.00 -1.72 -1.52", "Mo -4.66 -0.90 0.00", "S -2.99 -1.72 1.51", "S -2.99 -1.72 -1.51", "S -4.70 0.93 1.55", "S -4.70 0.93 -1.55", "Mo -3.16 1.83 0.00"], "well": ["Ar -0.05 0.02 0.01", "Mo 4.66 -0.90 0.00", "Mo 3.17 1.83 0.00", "S -3.15 3.61 1.56", "S -3.15 3.61 -1.56", "Mo -1.55 4.49 0.00", "S 0.00 3.48 1.51", "S 0.00 3.47 -1.51", "Mo 1.55 4.50 0.00", "S 3.15 3.61 1.55", "S 3.15 3.61 -1.55", "Mo -3.12 -3.59 0.00", "S -1.55 -4.53 1.55", "S -1.55 -4.53 -1.55", "Mo 0.00 -3.66 0.00", "S 1.55 -4.53 1.55", "Mo 3.11 -3.59 0.00", "S 3.00 -1.74 1.51", "S 3.00 -1.73 -1.51", "Mo -4.66 -0.90 0.00", "S -3.01 -1.74 1.51", "S -3.01 -1.74 -1.51", "S -4.70 0.93 1.56", "S -4.70 0.93 -1.56", "Mo -3.17 1.83 0.00"]}, "run_times": ["r²SCAN+rVV10 relaxations of the perfect sheet's unit in VASP, at eight lattice constants (3 atoms): 1,317 s on 8 vCPUs (AMD EPYC).", "starting structures, relaxed by the learned potential PET-MAD-S 1.6, 2 runs (72 atoms): 32 to 167 s each on 4 vCPUs (AMD EPYC, Intel Xeon).", "r²SCAN+rVV10 relaxation in VASP, with any trials of other spin states, 6 runs (72 to 73 atoms): 2,685 to 9,516 s each on 32 vCPUs (AMD EPYC, Intel Xeon).", "a search for resting places and paths, by the learned potential PET-MAD-S 1.6 (73 atoms): 376 s on 8 vCPUs (AMD EPYC).", "r²SCAN+rVV10 relaxation of one image across its path, in VASP, 20 runs (73 atoms): 854 to 4,414 s each on 16 vCPUs (AMD EPYC, Intel Xeon).", "single points in VASP, with any trials of other spin states, by r²SCAN+rVV10, rev-vdW-DF2, RPBE+D3(0), 2 runs (72 to 73 atoms): 14,731 to 19,402 s each on 16 vCPUs (AMD EPYC).", "single points in VASP, with any trials of other spin states, by r²SCAN+rVV10, HSE06+D3(BJ), 2 runs (72 to 73 atoms): 17,677 to 23,567 s each on 32 vCPUs (AMD EPYC, Intel Xeon).", "single points in VASP, with any trials of other spin states, by r²SCAN+rVV10, rev-vdW-DF2, RPBE+D3(0) (1 atoms): 180 s on 8 vCPUs (Intel Xeon).", "single points in VASP, with any trials of other spin states, by r²SCAN+rVV10, HSE06+D3(BJ) (1 atoms): 130 s on 8 vCPUs (Intel Xeon).", "single points in VASP, with any trials of other spin states, by r²SCAN+rVV10 (1 atoms): 88 s on 8 vCPUs (AMD EPYC)."]}